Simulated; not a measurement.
{"formula": "LaAl4", "space_group": "I4/mmm", "property": "relaxed structure and formation energy", "method": {"name": "r²SCAN", "program": "our DFT code", "known_error": "On alloys and other crystals with few anions or none in our tests, it missed measured formation enthalpies by 0.05 eV per atom and volumes by 1.5% on average. Its competing phases and elements may have used any of our builds. Put on one zero, their energies agreed within 0.13 meV per atom in nine of ten, but about one magnetic run in fifty ended in another state."}, "notes": ["A learned potential took the relaxation's first steps, and DFT finished it. No distortion of lower symmetry was looked for, except any that an order of spins or orbitals brings, so the crystal may be unstable against one.", "The hull is built from a list of measured and predicted phases of these elements, in the same method. Most of those were relaxed by a learned potential and then loosely by DFT, which in a few left the potential's cell as it was.", "The states at the Fermi level are averaged over about 0.1 eV.", "A label such as Al1 counts that element's sites, in the structure's order.", "The formation energy is relative to double hcp La and fcc Al.", "Our list of phases has no other structure of this formula, so none was compared.", "The relaxed crystal is itself among the listed phases, one from the Materials Project."], "structure": {"cell": {"a": 4.366, "c": 11.133}, "sites": [["La", "2a", 0, 0, 0], ["Al", "4d", 0, 0.5, 0.25], ["Al", "4e", 0, 0, 0.3846]], "relaxed_in": "r²SCAN", "before_relaxation": {"source": "a calculated one from the Materials Project", "space_group": "I4/mmm", "cell": {"a": 4.349, "c": 11.18}, "sites": [["La", "2a", 0, 0, 0], ["Al", "4d", 0, 0.5, 0.25], ["Al", "4e", 0, 0, 0.3851]]}}, "values": {"formation_energy_eV_per_atom": -0.382, "energy_above_hull_meV_per_atom": 5, "cohesive_energy_eV_per_atom": 4.04, "band_gap_eV": 0.0, "states_at_fermi_level_per_eV_per_atom": 0.5, "unenhanced_sommerfeld_coefficient_mJ_per_K2_per_mol_of_atoms": 1.18, "density_g_per_cm3": 3.86, "volume_Å3_per_atom": 21.22, "magnetic_order": "none", "dimensions_of_bonding": 3, "is_polar": false, "nearest_neighbours_Å": {"Al–Al": 2.57, "La–Al": 3.34}, "neighbours": {"La": "16 Al (8 at 3.34 and 8 at 3.54 Å)", "Al1": "8 Al (4 at 2.65 and 4 at 3.09 Å) and 4 La at 3.54 Å [distorted cuboctahedron]", "Al2": "5 Al (1 at 2.57 and 4 at 2.65 Å) and 4 La at 3.34 Å"}, "lowest_mixture_of_other_formulas": [{"formula": "La3Al11", "space_group": "Immm", "share_of_atoms": 0.933, "formation_energy_eV_per_atom": -0.414, "structure_is_from": "the Materials Project"}, {"formula": "Al", "share_of_atoms": 0.067}], "energy_above_that_mixture_meV_per_atom": 5}, "measured": ["Measured: density 4.08 g/cm³ (tetragonal, X-ray density).", "Measured on Al4La (β'): formation enthalpy -176 kJ/mol, or -0.365 eV/atom.", "Measured on LaAl4 (phase not stated): formation enthalpy -42.2 kcal/mol (298 K).", "Measured on Al4La (β'): formation enthalpy -176 kJ/mol."], "repeats": [{"of": "relaxation and ground state", "report": ["VASP relaxed LaAl₄ again in r²SCAN, from our DFT code's structure but with its own starting spins, with VASP's own PAW files and energies of the elements. Our DFT code's values are in brackets.", "It has space group I4/mmm, with a = 4.356 Å (4.366 Å), c = 11.167 Å (11.133 Å), and no atom shifted by more than 0.003 Å within the cell.", "Formation energy: −0.377 eV per atom (−0.382).", "Volume: 21.19 Å³ per atom (21.22).", "Gap: 0.00 eV (0.00)."], "run_times": {"this_calculation": ["The learned potential PET-OMat, finite-difference Hessian to precondition DFT's relaxation (5 atoms): 12 s on 4 vCPUs (AMD EPYC)."]}}], "notes_on_the_results": {"notes": ["No lower state came from starting with parallel or opposed spins."]}, "run_times": {"relaxation_and_ground_state": ["Our DFT code, r²SCAN single point, 7 runs: from 4 s (5 atoms, 864 k-points) to 9 s (10 atoms, 144 k-points, spin-polarised, light settings) on 4 vCPUs (AMD EPYC), summing to 44 s.", "Our DFT code, r²SCAN single point (10 atoms, 144 k-points, spin-polarised, light settings): 5 s on 16 vCPUs (Intel Xeon).", "Our DFT code, r²SCAN relaxation, 2 runs (5 atoms): 7 s (400 k-points, 7 steps) and 10 s (864 k-points, 5 steps) on 4 vCPUs (AMD EPYC).", "Our DFT code, r²SCAN single point with band energies (5 atoms, 400 k-points, bands at 184 k-points): 11 s on 4 vCPUs (Intel Xeon).", "Together these used 6.1 vCPU-minutes."]}}